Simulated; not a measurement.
{"formula": "Zr5Ni2Al", "space_group": "I4/mmm", "property": "magnetic ground state among collinear orders", "method": {"name": "r²SCAN", "program": "dft", "known_error": "On metals of V to Ni other than oxides and halides in our tests, it told rightly whether a magnet has a net moment or is an antiferromagnet in 82 of 96, made strong magnets' net moments 14% too large on average, and gave moments to 13 of 22 that have no magnetic order. Its competing phases and elements may have used any of our builds. Put on one zero, their energies agreed within 0.13 meV per atom in nine of ten, but about one magnetic run in fifty ended in another state."}, "notes": ["The moments are spins alone, and a site's is that within a sphere whose radius is about 0.4 of its atom's shortest bond.", "A label such as Zr2 counts that element's sites, in the structure's order.", "Plain r²SCAN's moments in the antiferromagnetic metals that we tested were about right where the measured ones are large, but 1 to 2 μB too high where those are about 2 μB or less. Plain r²SCAN also gives moments, small or large, to many metals that have no magnetic order."], "caution": "Some of these results are doubtful; see the notes after them.", "structure": {"cell": {"a": 4.372, "c": 15.587}, "sites": [["Zr", "2a", 0, 0, 0], ["Zr", "8g", 0, 0.5, 0.1405], ["Ni", "4e", 0, 0, 0.2471], ["Al", "2b", 0, 0, 0.5]], "relaxed_in": "r²SCAN", "starting_structure": "a calculated one from the Alexandria database"}, "values": {"magnetic_order": "antiferromagnetic", "kind_of_order_is_decided_in_this_method": true, "net_moment_μB_per_formula_unit": 0.0, "site_moments_μB": {"Zr2": [0.19, -0.19], "Ni": [0.27, -0.27]}, "list_of_orders": [{"order": "the ground state's order (spins opposed in none of the Ni–Zr2 pairs at 2.80 Å, none of the Ni–Ni pairs at 3.09 Å and 1/5 of the Zr2–Zr2 pairs at 4.37 Å)", "energy_meV_per_magnetic_atom": -4.4}, {"order": "parallel spins (0.1 μB on Zr)", "energy_meV_per_magnetic_atom": 0}, {"order": "spins opposed in half of the Ni–Ni pairs at 3.09 Å (0.1 μB on Zr)", "energy_meV_per_magnetic_atom": 1.2}]}, "ground_state": {"method": "r²SCAN", "program": "dft", "energy_above_hull_meV_per_atom": 107}, "notes_on_the_results": {"notes": ["By their coarse meshes of k-points, the list's energies can be several meV off.", "Spins are parallel out to 3.41 Å, and opposed in 1/5 of the Zr2–Zr2 pairs at 4.37 Å and in none at 4.60 Å. The spins form (001) layers 1.7 to 4.4 Å apart, three up and three down. DFT often gives a metal weak moments that the real one lacks, so this one's may not be real.", "This is the lowest state found from nine collinear starts. The list's distances and energies, per magnetic atom, are from rougher runs with fewer k-points, on the structure relaxed from parallel spins. With the full k-points, and relaxed only where that promised a gain, this state lies 4.0 meV per magnetic atom below parallel spins. Relaxing this order promised next to no gain, so its structure is the one to which the parallel start relaxed. The list leaves out further states, from +2.6 up. The atoms that count as magnetic here are 4/5 of the Zr and all of the Ni."]}}